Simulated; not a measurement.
{"formula": "Au2In2Ga", "space_group": "P2_1/m", "property": "relaxed structure and formation energy", "method": {"name": "r²SCAN", "program": "our DFT code", "known_error": "On alloys and other crystals with few anions or none in our tests, it missed measured formation enthalpies by 0.05 eV per atom and volumes by 1.5% on average. Its competing phases and elements may have used any of our builds. Put on one zero, their energies agreed within 0.13 meV per atom in nine of ten, but about one magnetic run in fifty ended in another state."}, "notes": ["A learned potential took the relaxation's first steps, and DFT finished it. No distortion of lower symmetry was looked for, except any that an order of spins or orbitals brings, so the crystal may be unstable against one.", "The values with spin–orbit coupling rest on a further run, with no atom moved. All the others leave it out. In our tests on six compounds, our DFT code and VASP differed by 0.01 eV per atom on average in the coupling's effect on the formation energy.", "The hull is built from a list of measured and predicted phases of these elements, in the same method. Most of those were relaxed by a learned potential and then loosely by DFT, which in a few left the potential's cell as it was.", "In our tests the cohesive energies of 22 transition metals missed by 0.4 eV per atom on average, and a compound carries its elements' errors in proportion.", "The states at the Fermi level are averaged over about 0.1 eV.", "A label such as Au1 counts that element's sites, in the structure's order.", "The formation energy is relative to fcc Au, tetragonal In and α-Ga.", "Our list of phases has no other structure of this formula, so none was compared."], "values": {"formation_energy_eV_per_atom": -0.203, "energy_above_hull_meV_per_atom": 79, "cohesive_energy_eV_per_atom": 3.1, "band_gap_eV": 0.0, "states_at_fermi_level_per_eV_per_atom": 0.36, "unenhanced_sommerfeld_coefficient_mJ_per_K2_per_mol_of_atoms": 0.85, "density_g_per_cm3": 10.07, "volume_Å3_per_atom": 22.86, "magnetic_order": "none", "formation_energy_with_spin_orbit_eV_per_atom": -0.219, "band_gap_with_spin_orbit_eV": 0.0, "states_at_fermi_level_with_spin_orbit_per_eV_per_atom": 0.37, "dimensions_of_bonding": 3, "is_polar": false, "nearest_neighbours_Å": {"Au–Ga": 2.66, "Au–In": 2.71}, "neighbours": {"Au1": "2 Ga at 2.66 Å, 3 In (2 at 2.71 and 1 at 2.94 Å) and 2 Au at 2.82 Å", "Au2": "6 In at 2.77 to 2.85 Å and 2 Ga at 2.81 Å", "In1": "4 Au (2 at 2.83, 1 at 2.84 and 1 at 2.85 Å), 1 Ga at 3.15 Å and 5 In (2 at 3.25, 2 at 3.26 and 1 at 3.35 Å)", "In2": "5 Au (2 at 2.71, 2 at 2.77 and 1 at 2.94 Å), 4 Ga (2 at 3.24 and 2 at 3.25 Å) and 1 In at 3.35 Å", "Ga": "4 Au (2 at 2.66 and 2 at 2.81 Å) and 5 In (1 at 3.15, 2 at 3.24 and 2 at 3.25 Å)"}, "lowest_mixture_of_other_formulas": [{"formula": "Au2InGa2", "space_group": "P6_3/mmc", "share_of_atoms": 0.5, "formation_energy_eV_per_atom": -0.266, "structure_is_from": "the Materials Project"}, {"formula": "AuIn2", "space_group": "Fm-3m", "share_of_atoms": 0.3, "formation_energy_eV_per_atom": -0.312, "structure_is_from": "the Materials Project"}, {"formula": "AuIn", "space_group": "Cmcm", "share_of_atoms": 0.2, "formation_energy_eV_per_atom": -0.28, "structure_is_from": "our own calculations"}], "energy_above_that_mixture_meV_per_atom": 79}, "structure": {"cell": {"a": 4.504, "b": 4.678, "c": 11.082, "beta": 101.72}, "sites": [["Au", "2e", 0.0362, 0.25, 0.0729], ["Au", "2e", 0.3268, 0.25, 0.6533], ["In", "2e", 0.7473, 0.25, 0.4931], ["In", "2e", 0.9006, 0.25, 0.8017], ["Ga", "2e", 0.6006, 0.25, 0.2031]], "relaxed_in": "r²SCAN", "before_relaxation": {"source": "a calculated one from the Alexandria database", "space_group": "P2_1/m", "cell": {"a": 4.581, "b": 4.768, "c": 11.163, "beta": 100.4}, "sites": [["Au", "2e", 0.0495, 0.25, 0.0713], ["Au", "2e", 0.3187, 0.25, 0.6541], ["In", "2e", 0.7488, 0.25, 0.4947], ["In", "2e", 0.8838, 0.25, 0.8025], ["Ga", "2e", 0.608, 0.25, 0.2025]]}}, "notes_on_the_results": {"notes": ["The crystal's structure is within 0.1 Å of space group Cmcm.", "No lower state came from starting with parallel spins."]}, "run_times": {"relaxation_and_ground_state": ["The learned potential PET-MAD, first guess at the structure, which DFT may not use (10 atoms): 14 s on 4 vCPUs (Intel Xeon).", "Our DFT code, r²SCAN single point, 2 runs (10 atoms): 12 s (140 k-points, light settings) and 15 s (40 k-points, spin-polarised) on 4 vCPUs (AMD EPYC).", "Our DFT code, r²SCAN single point, 2 runs (10 atoms, 140 k-points, spin-polarised, light settings): 7 to 9 s each on 16 vCPUs (AMD EPYC).", "Our DFT code, r²SCAN relaxation, 2 runs (10 atoms): 18 s (168 k-points, 6 steps) and 29 s (396 k-points, 5 steps) on 16 vCPUs (AMD EPYC).", "Our DFT code, r²SCAN single point with band energies (10 atoms, 210 k-points, bands at 272 k-points): 12 s on 16 vCPUs (AMD EPYC).", "Our DFT code, r²SCAN single point with density of states (10 atoms, 84 k-points, 672-point k-mesh for the density of states): 12 s on 16 vCPUs (AMD EPYC).", "Our DFT code, r²SCAN+SOC single point with density of states (10 atoms, 84 k-points, 672-point k-mesh for the density of states): 29 s on 16 vCPUs (AMD EPYC).", "Together these used 34 vCPU-minutes."]}}